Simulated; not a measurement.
{"material": "rutile TiO₂, as a (110) film clamped to the lattice of MoO₂", "wanted": "its permittivity, soft modes and gap, as a capacitor's dielectric", "series": ["rutile TiO₂, as a (110) film clamped to the lattice of an electrode: the electrode changes", "rutile TiO₂, as a (110) film strained towards the lattice of MoO₂: the share of the misfit changes", "rutile TiO₂, as a (hkl) film clamped to the lattice of MoO₂: the film's plane changes"], "method": "Plane-wave PAW DFT in VASP 6.6.1 (a patched build, r10), at 0 K and without spin, in a neutral periodic cell, Ti₈O₁₆. It has a cutoff of 600 eV, mostly the GW potentials, a correction for Pulay stress, and 16 k-points, moved a quarter of a step off Γ. The learned potential PET-MAD searched for distortions from 33 shaken starts, and PBEsol relaxed its lowest 2 minima and went on from the lowest. Each functional relaxed the atoms and the lattice itself, and went on downhill wherever a vibration at Γ was unstable, alone or with a strain, whose stiffness was taken from the learned potential. So only distortions with this cell's period were tried. The film is a bulk cell with no surfaces, which can stretch and shear out of its plane. Its strain is counted from the stress-free cell's lattice in the same functional, made tetragonal at its own volume, and is positive in tension. The electrode gives only its lattice, which is relaxed in that functional without spin, in a cell that lets its Mo atoms pair. The misfit is between the two crystals' lattices, each averaged to its ideal phase's symmetry. Force constants are by central differences: along all 69 directions in PBEsol, and along the soft and polar ones (9 in r²SCAN+rVV10 and 9 in the LDA) in the others, with PBEsol's between the rest. Optical permittivities and Born charges are by perturbation theory, which VASP doesn't have for meta-GGAs. So each permittivity that is labelled r²SCAN+rVV10 has that functional's structure and forces, but PBEsol's optical part and Born charges on that structure. For fields of 1 MV/cm, the atoms are relaxed at fixed strain under the field's forces on their zero-field Born charges, with the symmetry that the field leaves. Gaps are on a finer mesh through Γ. A hybrid's is for the r²SCAN+rVV10 structure, as PBEsol's gap there plus the hybrid's change from it on a coarse mesh. The dielectric-dependent hybrid is PBE0 with its share of exact exchange set to 1 over PBEsol's mean optical permittivity there.", "definitions": "Permittivities are relative and at fixed strain, for one domain with classical ions at 0 K, and have no part from moving walls, hopping defects or carriers. a, b and c are the conventional axes of the ideal rutile structure, as this cell deforms them. Where it shears them, values along a, b and c are along the three perpendicular directions that lie nearest to them. A mean is a third of the trace. A numerical range is for every force constant being 0.1 eV/Å² stiffer or softer, and a permittivity is given as over a value where a direction that carries a dipole is too flat to resolve. The permittivity between two fields is the change in electric displacement over the change in field, each applied to the relaxed cell. An axis's soft mode is the lowest transverse vibration that gives at least a tenth of the ions' permittivity along it, or else the one that gives most. Where several give about a tenth, a slight change in the forces can change which that is. Even with no strain, a film's plane can split equal vibrations, and so their share. A negative frequency is an imaginary one. A polar distortion is one that allows a polarisation which the ions on their ideal sites wouldn't, and may be only a dopant's off-centring. Shifts are from the nearest ideal sites, less the anions' mean shift. Their polarisation has no part from the electrons, and includes that of the atoms that move around a dopant or vacancy, which isn't ferroelectricity. Space groups hold within 0.012 Å, and coordinations are Hoppe's effective ones. A cell's framework is the bonds of the cations on Ti's sites, up to 1.3 times each one's mean length. The cell counts as its phase while it keeps most of the ideal framework's bonds, gains few others, and keeps roughly its shape, so it may be tilted, distorted, or rebuilt around a dopant.", "known_errors": ["Against measurements, where the first method is judged by marks that were set beforehand. In these checks alone, a cell with any polar distortion counts as having a 1/ε of 0, since none of the measured crystals is ferroelectric.", "1/ε of rutile, anatase, SnO₂ and GeO₂ at room temperature, in r²SCAN+rVV10, PBEsol and the LDA: 7 values are off by a mean 27%, 31% and 21%, or with signs −23%, −31% and −19% (mark 20%). That misses.", "1/ε of rutile, titanates and BaZrO₃ under 50 K, in r²SCAN+rVV10, PBEsol and the LDA: 6 values are off by a mean 32%, 49% and 31%, or with signs −27%, −49% and −2.7% (mark 20%). That misses.", "1/ε between undoped oxides or their axes, in r²SCAN+rVV10, PBEsol and the LDA: 20 changes are off by 23%, 24% and 26% of their mean size (mark 50%); the sign is right in 20, 20 and 20 of 20 (mark 80%). That passes. Scored again afterwards, with each polar cell's own permittivity: 20 changes are off by 24%, 26% and 26% of their mean size; the sign is right in 20, 19 and 20 of 20.", "Anatase's soft mode under strain, with no measurement on strained rutile, in r²SCAN+rVV10, PBEsol and the LDA: 3 changes are off by 113%, 121% and 62% of their mean size (mark 50%); the sign is right in 3, 3 and 3 of 3 (mark 100%). That misses.", "SrTiO₃'s permittivity between ±1 MV/cm at room temperature, from a fit that is probably extrapolated, and which of two directions in rutile a field lowers more, in r²SCAN+rVV10, PBEsol and the LDA: 1 value is off by 39%, 54% and 17%, or with signs 39%, 54% and 17% (mark 30%); the sign is right in 1, 1 and 1 of 1 (mark 100%). That misses.", "Undoped oxides' soft modes at room temperature, in r²SCAN+rVV10, PBEsol and the LDA: 11 values are off by a mean 17%, 27% and 15%, or with signs −14%, −27% and −9% (mark 15%). That misses.", "Lattice constants from rutile to RuO₂, IrO₂ and SnO₂, in r²SCAN+rVV10, PBEsol and the LDA: 6 changes are off by 10%, 17% and 16% of their mean size (mark 20%); the sign is right in 6, 6 and 6 of 6 (mark 100%). That passes.", "Undoped oxides' lattice constants at room temperature, in r²SCAN+rVV10, PBEsol and the LDA: 12 values are off by a mean 0.2%, 0.3% and 1.2%, or with signs −0.2%, −0.3% and −1.2% (mark 0.5%). That passes.", "Undoped oxides' optical permittivity, which for the first method is PBEsol's on its structure, in r²SCAN+rVV10, PBEsol and the LDA: 7 values are off by a mean 15%, 16% and 15%, or with signs 15%, 16% and 15% (mark 10%). That misses.", "Undoped oxides' gaps, mostly optical ones, in HSE06, the dielectric-dependent hybrid, r²SCAN+rVV10, PBEsol and the LDA: 18 values are off by a mean 8%, 6%, 29%, 42% and 40%, or with signs −2.6%, 3.0%, −29%, −42% and −40% (mark 10%); 11 changes are off by 38%, 20%, 38%, 48% and 43% of their mean size (mark 50%); the sign is right in 10, 11, 10, 9 and 10 of 11 (mark 80%). That passes.", "Undoped rutile TiO₂ is much too soft here. Its permittivity in r²SCAN+rVV10 is about 270 along a and 440 along c, against a measured 90 and 167 at room temperature, and 115 and 251 at 4 K (Samara and Peercy). So it probably turns polar too readily with strain or dopants. In PBEsol even the stress-free crystal distorts, by its vibration at (½, ½, ¼), which the real one doesn't.", "A ferroelectric cell's permittivity is that of one frozen domain. So a dopant or strain that makes it more polar can lower it here, and yet raise it at room temperature, by bringing the Curie point nearer. No such permittivity has a check against measurements.", "A finer k-mesh moved a soft mode's force constant by up to 0.1 eV/Å² in rutile, anatase and SrTiO₃, which is about 3% of a permittivity of 100, and 30% of one of 1,000. Equivalent axes can differ by as much. Four cases were repeated whole on finer meshes, which moved their gaps by under 1%.", "In the first 63 repeats in Quantum ESPRESSO, with other potentials, PBEsol's 1/ε differed by a median 3%. Soft crystals differed more: KTaO₃'s permittivity was about 330 here and 2,500 there, and BaO's 109 and 75.", "The learned potential slightly favours polar forms. Of the first 135 cells that were searched again from another seed, two ended lower, by 1 and 4 meV per formula unit. "], "static_permittivity_normal_to_the_film": {"r²SCAN+rVV10": 68.8, "PBEsol": 82.9, "LDA": 62.9}, "static_permittivity_along_a_b_c": {"r²SCAN+rVV10": [53.0, 53.0, 88.2], "PBEsol": [59.8, 59.8, 104], "LDA": [49.9, 49.9, 95.3]}, "mean_static_permittivity": {"r²SCAN+rVV10": 64.7, "PBEsol": 74.6, "LDA": 65.0}, "principal_static_permittivities": {"r²SCAN+rVV10": [37.1, 68.8, 88.2], "PBEsol": [36.8, 82.9, 104], "LDA": [36.9, 62.9, 95.3]}, "optical_permittivity_along_a_b_c": {"PBEsol on the r²SCAN+rVV10 structure": [6.38, 6.38, 8.18], "PBEsol": [6.37, 6.37, 8.18], "LDA": [6.48, 6.48, 8.28]}, "normal to the film": {"static_permittivity's_numerical_range": {"r²SCAN+rVV10": [67.4, 70.3], "PBEsol": [80.8, 85.2], "LDA": [61.8, 64.1]}, "permittivity_between_fields_of_±1_MV_per_cm": {"r²SCAN+rVV10": 67.7, "PBEsol": 80.7, "LDA": 62.2}, "polarisation_gained_in_each_field_uC_per_cm2": {"r²SCAN+rVV10": [5.9, 5.9], "PBEsol": [7.06, 7.06], "LDA": [5.42, 5.42]}, "energy_stored_in_each_field_J_per_cm3": {"r²SCAN+rVV10": [2.92, 2.92], "PBEsol": [3.46, 3.46], "LDA": [2.67, 2.67]}}, "soft_mode_along_a_b_c_per_cm": {"r²SCAN+rVV10": [188, 188, 143], "PBEsol": [169, 169, 139], "LDA": [198, 198, 143]}, "its_share_of_the_ions'_permittivity": {"r²SCAN+rVV10": [0.46, 0.46, 0.14], "PBEsol": [0.65, 0.65, 0.12], "LDA": [0.58, 0.58, 0.16]}, "the_cell's_lowest_and_highest_optical_vibration_per_cm": {"PBEsol": [58, 806]}, "gap_eV": {"r²SCAN+rVV10": 2.43, "PBEsol": 2.06, "LDA": 2.01, "HSE06": 3.6, "dielectric-dependent hybrid": 3.36}, "dielectric-dependent_hybrid's_share_of_exact_exchange": 0.143, "space_group": {"r²SCAN+rVV10": "Imma", "PBEsol": "Imma", "LDA": "Imma"}, "a_b_c_A": {"r²SCAN+rVV10": [4.744, 4.744, 2.781], "PBEsol": [4.746, 4.746, 2.773], "LDA": [4.709, 4.709, 2.758]}, "angles_deg": {"r²SCAN+rVV10": [90.0, 90.0, 92.5], "PBEsol": [90.0, 90.0, 92.4], "LDA": [90.0, 90.0, 92.6]}, "volume_per_formula_unit_A3": {"r²SCAN+rVV10": 31.26, "PBEsol": 31.21, "LDA": 30.55}, "mean_polar_shift_of_Ti_along_a_b_c_A": {"r²SCAN+rVV10": [0.0, 0.0, 0.0], "PBEsol": [0.0, 0.0, 0.0], "LDA": [0.0, 0.0, 0.0]}, "as_a_film": {"normal_along_a_b_c": [0.71, 0.71, 0.0], "electrode's_a_c_A": {"r²SCAN+rVV10": [4.848, 2.781], "PBEsol": [4.846, 2.773], "LDA": [4.814, 2.758]}, "strain_of_a_c_that_sets_the_plane_percent": {"r²SCAN+rVV10": [5.76, -5.76], "PBEsol": [5.49, -5.65], "LDA": [5.77, -5.52]}, "mean_stress_in_the_plane_GPa": {"r²SCAN+rVV10": -8.7, "PBEsol": -8.8, "LDA": -7.2}, "energy_over_the_stress-free_cell_meV_per_formula_unit": {"r²SCAN+rVV10": 175.4, "PBEsol": 152.2, "LDA": 165.4}}, "what_explains_them_in_r²SCAN+rVV10": {"by_element": {"Ti": {"mean_bond_A": 1.918, "shortest_bond_A": 1.814, "coordination": 5.4, "largest_shift_A": 0.25, "mean_PBEsol_born_charge_along_a_b_c_e": [5.41, 5.41, 7.34]}, "O": {"largest_shift_A": 0.03, "mean_PBEsol_born_charge_along_a_b_c_e": [-2.7, -2.7, -3.67]}}, "framework's_bonds": {"ideal": 48, "lost": 0, "new": 0}, "valence_edge": {"over_the_mean_potential_at_the_oxygen_cores_eV": 122.56, "elements'_shares": {"O": 0.93, "Ti": 0.07}}, "conduction_edge": {"over_the_mean_potential_at_the_oxygen_cores_eV": 124.99, "elements'_shares": {"Ti": 0.93, "O": 0.07}}}, "changes": {"from": "rutile TiO₂, as a (110) film at 0% biaxial strain", "1000 over the static permittivity normal to the film": {"r²SCAN+rVV10": 10.8, "PBEsol": 8.7, "LDA": 10.8, "methods_agree_on_the_sign": "yes"}, "1000 over the mean static permittivity": {"r²SCAN+rVV10": 12.4, "PBEsol": 11.4, "LDA": 11.3, "methods_agree_on_the_sign": "yes"}, "the permittivity between fields of ±1 MV/cm normal to the film": {"r²SCAN+rVV10": -125.3, "PBEsol": -144.3, "LDA": -100.8, "methods_agree_on_the_sign": "yes"}, "the gap, in eV": {"r²SCAN+rVV10": 0.22, "PBEsol": 0.19, "LDA": 0.17, "HSE06": 0.2, "dielectric-dependent hybrid": 0.36, "methods_agree_on_the_sign": "yes"}}, "wholly_in_r²SCAN+rVV10": {"method": "The same structure and force constants, with r²SCAN+rVV10's own optical permittivity and Born charges, from finite fields on a k-mesh of their own. In tests in PBEsol, such meshes made the optical permittivity 2 to 3% too low.", "static_permittivity_along_a_b_c": [50.9, 50.9, 83.0], "optical_permittivity_along_a_b_c": [5.64, 5.64, 7.09]}, "r²SCAN+rVV10_structure": {"cell_A": [[4.638, 4.638, 0.0], [4.848, -4.848, 0.0], [-4.743, 0.105, -5.561]], "fractional_positions": {"Ti": "0.3746 0.9104 0.7491; 0.1254 0.5896 0.2509; 0.8746 0.3387 0.7491; 0.2500 0.2500 0.5000; 0.6254 0.1613 0.2509; 0.0000 0.9701 0.0000; 0.7500 0.7500 0.5000; 0.5000 0.5299 0.0000", "O": "0.3762 0.1851 0.7525; 0.3725 0.5674 0.7450; 0.0542 0.7500 0.5000; 0.4458 0.7500 0.5000; 0.1238 0.3149 0.2475; 0.1275 0.9326 0.2550; 0.1953 0.4983 0.0000; 0.8762 0.0674 0.7525; 0.8725 0.6776 0.7450; 0.5542 0.2500 0.5000; 0.9458 0.2500 0.5000; 0.6238 0.4326 0.2475; 0.3047 0.0017 0.0000; 0.6953 0.0017 0.0000; 0.6275 0.8224 0.2550; 0.8047 0.4983 0.0000"}}, "run_times": ["a search with the learned potential PET-MAD, 3 runs (12 to 24 atoms): 35 to 72 s each on 16 vCPUs (AMD EPYC, Intel Xeon).", "PBEsol relaxation in VASP, 8 runs (12 to 24 atoms): 142 to 577 s each on 16 vCPUs (AMD EPYC, Intel Xeon).", "PBEsol forces on displaced atoms in VASP, 11 runs (24 atoms): 425 to 931 s each on 16 vCPUs (AMD EPYC, Intel Xeon).", "r²SCAN+rVV10 relaxation in VASP, 3 runs (12 to 24 atoms): 631 to 1,492 s each on 16 vCPUs (AMD EPYC).", "PBEsol permittivity and Born charges by perturbation theory in VASP, 3 runs (24 atoms): 904 to 1,226 s each on 16 vCPUs (AMD EPYC, Intel Xeon).", "r²SCAN+rVV10 forces on displaced atoms in VASP, 5 runs (24 atoms): 730 to 1,290 s each on 16 vCPUs (AMD EPYC, Intel Xeon).", "r²SCAN+rVV10 relaxation under constant forces in VASP (24 atoms): 863 s on 16 vCPUs (AMD EPYC).", "r²SCAN+rVV10 levels on a fine mesh in VASP (24 atoms): 373 s on 16 vCPUs (AMD EPYC).", "PBEsol relaxation under constant forces in VASP (24 atoms): 320 s on 16 vCPUs (AMD EPYC).", "PBEsol levels on a fine mesh in VASP, 3 runs (24 atoms): 286 to 330 s each on 16 vCPUs (AMD EPYC).", "LDA relaxation in VASP, 3 runs (12 to 24 atoms): 232 to 877 s each on 16 vCPUs (AMD EPYC).", "LDA forces on displaced atoms in VASP, 2 runs (24 atoms): 286 to 914 s each on 16 vCPUs (AMD EPYC, Intel Xeon).", "LDA permittivity and Born charges by perturbation theory in VASP (24 atoms): 1,093 s on 16 vCPUs (AMD EPYC).", "LDA relaxation under constant forces in VASP (24 atoms): 233 s on 16 vCPUs (AMD EPYC).", "LDA levels on a fine mesh in VASP (24 atoms): 211 s on 16 vCPUs (AMD EPYC).", "HSE06 single point in VASP, 2 runs (24 atoms): 525 to 667 s each on 32 vCPUs (AMD EPYC, Intel Xeon).", "dielectric-dependent hybrid single point in VASP (24 atoms): 672 s on 32 vCPUs (AMD EPYC).", "r²SCAN+rVV10 permittivity and Born charges in finite fields in VASP (24 atoms): 871 s on 32 vCPUs (AMD EPYC)."]}